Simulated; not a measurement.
{"formula": "Mn2NbO3(PO4)", "space_group": "Cm", "property": "magnetocrystalline anisotropy and orbital moments", "method": {"name": "r²SCAN with spin–orbit coupling, in the projected form, by second variation, without the spins' canting", "program": "dft", "known_error": "On insulators with first-row d³ or high-spin d⁵ ions in our tests, it missed the measured anisotropy by up to 0.35 meV per magnetic atom. On eight of those in the DFT code, second variation missed by up to 0.13 meV, which was half of that crystal's measured value, and gave the wrong sign for one with a tiny anisotropy. r²SCAN has no unique form for spins that can tilt. On 60 random magnets with small cells, in the DFT code but with older PAW data and coarser k-meshes, the spin–orbit part in its multicollinear form, which we trust less, differed from the projected form's by a median of 21%, and had the other sign for 6."}, "notes": ["The anisotropy is for 0 K, and includes the dipolar energy.", "An element's sites are numbered as they come in the structure.", "The remaining notes are on the crystal's structure and ground state.", "In our tests on oxides of divalent Mn or Ni, the gap in r²SCAN with a U was mostly too narrow, by up to 1.8 eV.", "r²SCAN+U can choose the wrong magnetic order, or give one to a crystal that really has none."], "structure": {"cell": {"a": 6.532, "b": 8.741, "c": 5.048, "beta": 102.16}, "sites": [["Mn", "4b", 0, 0.1947, 0], ["Nb", "2a", 0.2504, 0, 0.5853], ["P", "2a", 0.7302, 0, 0.3962], ["O", "2a", 0.1207, 0, 0.2209], ["O", "2a", 0.5364, 0, 0.529], ["O", "2a", 0.9209, 0, 0.6405], ["O", "4b", 0.2277, 0.3548, 0.2252], ["O", "4b", 0.2596, 0.1767, 0.7864]], "relaxed_in": "r²SCAN+U (U = 1.7 eV on Mn)", "starting_structure": "a calculated one from the Open Quantum Materials Database"}, "values": {"anisotropy_constant_MJ_per_m3": 0.21, "anisotropy_energy_meV_per_magnetic_atom": 0.093, "easy_axis": "a", "hard_axis": "b", "direction_is_clear_of_the_known_error": false}, "ground_state": {"method": "r²SCAN+U", "program": "dft", "energy_above_hull_meV_per_atom": 31, "magnetic_order": "antiferromagnetic"}, "notes_on_the_results": {"notes": ["In the calculated order, spins are opposed in 1/3 of the Mn–Mn pairs at 3.41 Å. The real crystal's pattern can be another.", "Spin–orbit coupling is added to the collinear state by second variation. In r²SCAN the spin moments within atomic spheres are Mn ±4.09, O4 ±0.05 μB. This calculation leaves out the U, so its moments and gap differ from the ground state's. Without spin–orbit coupling, and on a rough k-mesh, the gap is about 2.6 eV.", "The easiest direction comes out as a. Spins along [0.17 0 1] cost 0.093 meV per magnetic atom more, and along b, the hardest, 0.110. The barrier between the first two is K = 0.212 MJ/m³. In our tests on insulators semilocal functionals have missed by as much as this K, so which direction is easiest is in some doubt.", "In meV per magnetic atom, the energy along [0.17 0 1] less that along a is made of −0.005 from spin–orbit coupling in second variation and +0.098 from the dipolar fields between the atoms (without a sample's shape). Half the change in each element's spin–orbit energy is Mn −0.002, Nb −0.004, P +0.000, O +0.001. That splits what two elements cause together equally between them, and would add up to the first part if second order were exact.", "Orbital moments projected on orthogonalised (Löwdin) atomic orbitals are all under 0.002 μB.", "The dipolar part is summed over the spin density of the run without spin–orbit coupling. It leaves out each atom's field on itself, taking an atom to be all the points that lie nearest to it. With touching spheres as the atoms, it would be +0.090 meV per magnetic atom, in place of +0.098.", "In its projected form, r²SCAN sees the spin density only along the direction that is being tested, so a tilt of the spins away from that direction has no exchange field. Symmetry lets the spins cant when they lie along some of these directions. The projected form leaves out the energy of that canting, which can exceed the whole anisotropy, and reverse its sign. Second variation in the multicollinear form, which includes canting but can also give an ion a false anisotropy, above all one of spin ½, would make the whole energy along [0.17 0 1] less that along a +0.092 meV per magnetic atom, in place of +0.093.", "The finest k-mesh has 288 points, with a smearing of 0.05 eV. The directions are compared by their free energies at that smearing. The PAW data and the cutoff, of 594 eV, are the defaults of the DFT code."]}, "run_times": {"this_property": ["r²SCAN single point (22 atoms, 36 k-points, spin-polarised): 31 s on 4 vCPUs (Intel Xeon).", "NumPy and SciPy, dipolar sum over the spin density: 18 s on 4 vCPUs (Intel Xeon).", "r²SCAN single point with force-theorem magnetic anisotropy, continued from the converged state, 2 runs (22 atoms, 36 k-points, 288-point k-mesh for the non-self-consistent bands, spin-polarised): 6.5 to 7.3 min each on 4 vCPUs (Intel Xeon).", "Together these used 58 vCPU-minutes."]}}